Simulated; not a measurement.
{"title": "The residual resistivity of Ir (fcc) with V on sites of Ir, 12.0 for each 100 of all its sites", "composition, at.%": {"Ir": 88.0, "V": 12.0}, "the perfect crystal": "Ir (fcc), Fm-3m (225)", "series": ["The residual resistivity of Ir (fcc) with V on sites of Ir", "The residual resistivity of Ir (fcc) with defects, about 12 for each 100 of all the crystal's sites", "The residual resistivity of metals with V on sites of the host, about 12 for each 100 of all the crystal's sites"], "method": "The Kubo–Greenwood formula, summed by our own script on the levels and velocities of plane-wave PAW DFT in VASP 6.6.1, in r²SCAN, PBEsol and LDA, all on structures that PBEsol relaxed at 400 eV on 2×2×2 k-points. Each method has one self-consistent run on each cell, on 8 other inequivalent k-points, at 400 eV, with a Gaussian smearing of 0.1 eV and the PBE PAW datasets V_pv and Ir. These cells have no spin, since PBEsol, begun with parallel moments, had kept none over 0.15 μB by the end of its relaxation, though its iterations can lose weak ones. A periodic cell conducts perfectly by itself, so each one's conductivity, as a mean over directions, was summed with an added scattering rate η of 0.1 to 0.5 eV (a Lorentzian's half width), and fitted to 1/(ρ + aη) + cη. The result is the cells' mean ρ, and the extrapolation is our own. The atoms are at rest, so it leaves out phonons, as well as grain boundaries, surfaces, spin–orbit coupling and localisation beyond the cell.", "structures found by": "Three supercells of different shapes each had 208 Ir sites. In each, 25 random Ir atoms were replaced by V. Each cell was shaken and relaxed on the learned potential PET-MAD, and PBEsol then relaxed its atoms and its cell. The disorder is frozen in, and wasn't annealed. We didn't calculate whether the crystal would hold so much, or would hold it in this form, so a real film may instead have other defects, clusters or a second phase.", "our tests": "We compared about 680 of our results with about 3 defects for each 100 sites, in PBEsol, with the dilute limit by another method and program, which they needn't match exactly. In hosts with ample carriers, about 530 defects with no spin gave a median of 0.99 times that limit, with four fifths between 0.78 and 1.22 times, and all between 0.3 and 2.5. Another 70 weak scatterers, whose limit is under 5 µΩ·cm, gave 0.8 to 2.3 times, and 34 that were run with spin 0.2 to 1.9. In semimetals and other hosts with few carriers, 46 gave 0.1 to 3.3 times. That leaves out the cases that we call unresolved and ten whose guests lay in another place, and no larger amount was compared. The functionals share these errors, so their spread is no bound on them.", "lab check": "This method narrowly passed its lab check on crystals. r²SCAN (or PBEsol, for three with moments) was off by a factor of 1.32 on average, where our limit for passing is 1.35, against the measured residual resistivities of 21 crystals with 2 to 26% of vacancies or solutes. It gave 0.6 to 1.3 times the measured value, but 3.5 times for one nitride whose perfect crystal is unstable. It put in the right order all ten pairs that differ only in amount, and whose measured values differ by over 20%. None had interstitials or exchanged atoms, and none was of NiAl, TiN, Ru, Mo, Rh or Ir.", "doubts": ["Spin–orbit coupling, which these values lack, raised the resistivity of a lone defect of their sort by 25% in our other runs."], "results": {"r²SCAN": {"the residual resistivity, in µΩ·cm": 29.9, "the same from each cell alone, µΩ·cm": [31.6, 29.1, 28.8], "the same from η of 0.2 to 0.6 eV, µΩ·cm": 30.7, "the same for the perfect crystal, which should give zero, µΩ·cm": 0.1, "states at the Fermi level, per eV and atom": 0.8, "the perfect crystal's states there": 0.81}, "PBEsol": {"the residual resistivity, in µΩ·cm": 29.0, "the same from each cell alone, µΩ·cm": [30.9, 28.1, 27.8], "the same from η of 0.2 to 0.6 eV, µΩ·cm": 29.8, "the same for the perfect crystal, which should give zero, µΩ·cm": 0.1, "states at the Fermi level, per eV and atom": 0.85, "the perfect crystal's states there": 0.84}, "LDA": {"the residual resistivity, in µΩ·cm": 28.1, "the same from each cell alone, µΩ·cm": [29.4, 27.9, 27.1], "the same from η of 0.2 to 0.6 eV, µΩ·cm": 28.9, "the same for the perfect crystal, which should give zero, µΩ·cm": 0.1, "states at the Fermi level, per eV and atom": 0.85, "the perfect crystal's states there": 0.84}}, "the methods' range, as % of their mean": 6, "the resistivity over the number of defects for each 100 of all the sites, µΩ·cm": {"r²SCAN": 2.5, "PBEsol": 2.4, "LDA": 2.3}, "each element's rough share of the states at the Fermi level within the atoms' spheres, in r²SCAN, %": {"Ir": 86, "V": 14}, "the relaxed cells, in PBEsol": {"density, g/cm³": 20.9, "the perfect crystal's density, g/cm³": 22.6, "swelling over the perfect crystal with as many sites, % by volume (unsure by 0.5 points or more)": -1.3, "the largest principal strain of any cell against the perfect crystal, at equal volumes, % (unsure by up to 2 points)": 0.1, "rms move of the atoms from their sites, Å": 0.04, "shortest and typical distance from an atom of the first element to the nearest of the second, Å": {"V–V": [2.7, 2.8], "V–Ir": [2.56, 2.62], "Ir–Ir": [2.61, 2.66]}}, "the first cell": {"vectors, Å": [[3.82, -9.553, 9.541], [3.816, -7.643, -11.448], [13.353, 5.727, 0.003]], "atoms, Å": [["V", 15.28, -13.42, -1.94], ["V", 19.07, -9.58, -1.88], ["V", 15.27, -11.39, 0.0], ["V", 7.66, -5.77, -9.55], ["V", 5.73, -9.54, -7.71], ["V", 11.44, -3.88, -7.62], ["V", 5.73, -11.49, -5.69], ["V", 15.24, -5.73, -1.91], ["V", 9.54, -13.32, 0.01], ["V", 5.72, -7.67, -5.72], ["V", 7.65, -9.56, -1.9], ["V", 13.37, -9.56, 3.81], ["V", 5.73, -5.74, -3.83], ["V", 9.56, -3.88, -1.94], ["V", 17.16, -3.82, 5.73], ["V", 19.06, -7.65, 3.79], ["V", 5.71, -3.84, -1.91], ["V", 7.57, -1.87, -1.93], ["V", 9.57, 0.03, -1.95], ["V", 3.83, -7.62, 0.03], ["V", 9.59, -1.92, 0.1], ["V", 9.49, -7.66, 5.72], ["V", 11.43, -5.74, 5.76], ["V", 13.4, -3.8, 5.74], ["V", 11.44, 3.82, 0.01], ["Ir", 17.13, -3.82, -9.54], ["Ir", 17.22, -5.71, -7.61], ["Ir", 17.18, -7.61, -5.7], ["Ir", 15.29, -11.5, -3.84], ["Ir", 17.18, -9.57, -3.8], ["Ir", 19.08, -7.65, -3.82], ["Ir", 17.13, -11.49, -1.91], ["Ir", 11.45, -5.68, -9.54], ["Ir", 13.29, -3.8, -9.56], ["Ir", 15.22, -1.95, -9.61], ["Ir", 9.52, -9.55, -7.62], ["Ir", 11.44, -7.65, -7.65], ["Ir", 13.33, -5.7, -7.63], ["Ir", 15.28, -3.83, -7.6], ["Ir", 9.53, -11.47, -5.71], ["Ir", 11.44, -9.54, -5.74], ["Ir", 13.35, -7.63, -5.72], ["Ir", 15.26, -5.75, -5.73], ["Ir", 17.23, -3.82, -5.75], ["Ir", 9.55, -13.38, -3.79], ["Ir", 11.45, -11.45, -3.83], ["Ir", 13.37, -9.56, -3.82], ["Ir", 15.27, -7.62, -3.81], ["Ir", 17.18, -5.73, -3.81], ["Ir", 9.55, -15.25, -1.85], ["Ir", 11.43, -13.42, -1.83], ["Ir", 13.4, -11.48, -1.87], ["Ir", 15.27, -9.55, -1.87], ["Ir", 17.17, -7.65, -1.9], ["Ir", 17.2, -9.57, -0.02], ["Ir", 19.1, -7.66, -0.02], ["Ir", 5.73, -7.63, -9.53], ["Ir", 9.6, -3.8, -9.56], ["Ir", 7.58, -7.67, -7.61], ["Ir", 9.56, -5.71, -7.66], ["Ir", 13.3, -1.94, -7.67], ["Ir", 15.26, 0.04, -7.62], ["Ir", 7.53, -9.56, -5.74], ["Ir", 9.53, -7.64, -5.73], ["Ir", 11.44, -5.73, -5.74], ["Ir", 13.37, -3.83, -5.75], ["Ir", 15.27, -1.88, -5.73], ["Ir", 7.62, -11.45, -3.81], ["Ir", 9.52, -9.55, -3.8], ["Ir", 11.45, -7.65, -3.79], ["Ir", 13.37, -5.73, -3.79], ["Ir", 15.27, -3.85, -3.78], ["Ir", 7.63, -13.38, -1.89], ["Ir", 9.56, -11.46, -1.89], ["Ir", 11.43, -9.56, -1.9], ["Ir", 13.39, -7.65, -1.91], ["Ir", 17.16, -3.82, -1.9], ["Ir", 7.63, -15.28, -0.01], ["Ir", 11.45, -11.49, 0.01], ["Ir", 13.38, -9.57, 0.02], ["Ir", 15.25, -7.62, -0.02], ["Ir", 17.16, -5.75, -0.01], ["Ir", 13.39, -11.49, 1.9], ["Ir", 15.25, -9.59, 1.94], ["Ir", 17.2, -7.64, 1.92], ["Ir", 3.85, -7.66, -7.62], ["Ir", 5.75, -5.73, -7.66], ["Ir", 7.62, -3.86, -7.65], ["Ir", 7.59, -5.75, -5.72], ["Ir", 9.58, -3.82, -5.76], ["Ir", 11.43, -1.92, -5.73], ["Ir", 13.38, 0.01, -5.74], ["Ir", 5.72, -9.54, -3.84], ["Ir", 7.61, -7.64, -3.84], ["Ir", 9.53, -5.71, -3.81], ["Ir", 11.42, -3.81, -3.8], ["Ir", 13.35, -1.92, -3.83], ["Ir", 15.27, 0.01, -3.84], ["Ir", 5.75, -11.43, -1.9], ["Ir", 9.53, -7.68, -1.9], ["Ir", 11.43, -5.7, -1.91], ["Ir", 13.38, -3.85, -1.91], ["Ir", 15.27, -1.94, -1.87], ["Ir", 7.65, -11.49, -0.02], ["Ir", 9.5, -9.57, -0.01], ["Ir", 11.44, -7.63, 0.01], ["Ir", 13.37, -5.74, -0.02], ["Ir", 15.27, -3.82, 0.01], ["Ir", 7.63, -13.39, 1.93], ["Ir", 9.55, -11.49, 1.88], ["Ir", 11.48, -9.56, 1.95], ["Ir", 13.37, -7.67, 1.94], ["Ir", 15.28, -5.75, 1.91], ["Ir", 17.17, -3.81, 1.89], ["Ir", 15.24, -7.65, 3.85], ["Ir", 17.18, -5.75, 3.84], ["Ir", 3.84, -5.74, -5.71], ["Ir", 5.72, -3.85, -5.72], ["Ir", 7.65, -1.89, -5.69], ["Ir", 3.87, -7.62, -3.83], ["Ir", 7.6, -3.82, -3.76], ["Ir", 9.51, -1.91, -3.75], ["Ir", 11.41, -0.02, -3.81], ["Ir", 13.39, 1.9, -3.84], ["Ir", 5.72, -7.64, -1.91], ["Ir", 7.59, -5.71, -1.93], ["Ir", 11.33, -1.9, -1.88], ["Ir", 13.37, 0.0, -1.9], ["Ir", 5.7, -9.53, -0.02], ["Ir", 7.62, -7.65, -0.02], ["Ir", 9.54, -5.72, -0.01], ["Ir", 11.42, -3.8, -0.01], ["Ir", 13.35, -1.92, 0.0], ["Ir", 15.28, -0.05, -0.01], ["Ir", 5.74, -11.47, 1.94], ["Ir", 7.65, -9.56, 1.9], ["Ir", 9.54, -7.66, 1.93], ["Ir", 11.42, -5.73, 1.94], ["Ir", 13.35, -3.84, 1.92], ["Ir", 15.28, -1.91, 1.9], ["Ir", 7.6, -11.49, 3.81], ["Ir", 9.55, -9.51, 3.84], ["Ir", 11.45, -7.62, 3.85], ["Ir", 13.34, -5.7, 3.86], ["Ir", 15.25, -3.81, 3.85], ["Ir", 13.34, -7.69, 5.73], ["Ir", 15.28, -5.71, 5.72], ["Ir", 3.87, -3.83, -3.82], ["Ir", 5.75, -1.92, -3.78], ["Ir", 7.67, -0.01, -3.82], ["Ir", 3.86, -5.71, -1.93], ["Ir", 11.43, 1.9, -1.9], ["Ir", 13.34, 3.84, -1.9], ["Ir", 5.71, -5.74, -0.02], ["Ir", 7.72, -3.75, -0.12], ["Ir", 11.41, -0.03, -0.02], ["Ir", 13.33, 1.95, 0.01], ["Ir", 5.69, -7.65, 1.88], ["Ir", 7.63, -5.73, 1.91], ["Ir", 9.54, -3.8, 1.87], ["Ir", 11.45, -1.9, 1.88], ["Ir", 13.37, 0.02, 1.91], ["Ir", 5.7, -9.57, 3.82], ["Ir", 7.65, -7.64, 3.85], ["Ir", 9.57, -5.77, 3.89], ["Ir", 11.47, -3.85, 3.87], ["Ir", 13.37, -1.93, 3.88], ["Ir", 15.26, 0.01, 3.84], ["Ir", 5.71, -11.46, 5.72], ["Ir", 7.65, -9.54, 5.73], ["Ir", 15.27, -1.95, 5.74], ["Ir", 11.45, -7.64, 7.61], ["Ir", 13.35, -5.74, 7.65], ["Ir", 15.27, -3.83, 7.62], ["Ir", 1.91, -3.83, -1.9], ["Ir", 3.84, -1.95, -1.92], ["Ir", 5.73, 0.0, -1.91], ["Ir", 3.84, -3.82, -0.01], ["Ir", 5.78, -1.95, -0.06], ["Ir", 7.7, -0.09, -0.08], ["Ir", 9.54, 1.92, 0.0], ["Ir", 3.82, -5.73, 1.88], ["Ir", 5.73, -3.81, 1.89], ["Ir", 7.66, -1.91, 1.85], ["Ir", 9.54, -0.01, 1.87], ["Ir", 11.43, 1.93, 1.89], ["Ir", 3.82, -7.65, 3.84], ["Ir", 5.74, -5.74, 3.81], ["Ir", 7.63, -3.83, 3.8], ["Ir", 9.54, -1.92, 3.81], ["Ir", 11.46, -0.04, 3.82], ["Ir", 5.72, -7.68, 5.73], ["Ir", 7.66, -5.74, 5.73], ["Ir", 9.57, -3.85, 5.73], ["Ir", 11.46, -1.96, 5.71], ["Ir", 5.69, -9.54, 7.63], ["Ir", 7.64, -7.63, 7.63], ["Ir", 9.58, -5.75, 7.6], ["Ir", 1.93, -1.91, -0.01], ["Ir", 3.82, 0.02, 0.02], ["Ir", 5.72, 1.93, -0.01], ["Ir", 1.9, -3.8, 1.94], ["Ir", 3.79, -1.91, 1.94], ["Ir", 5.7, 0.03, 1.9], ["Ir", 3.76, -3.78, 3.86], ["Ir", 3.82, -5.71, 5.72], ["Ir", 3.8, -7.65, 7.63], ["Ir", 20.94, -11.46, -1.9]]}, "run_times": ["relaxations with the learned potential PET-MAD, and not DFT, 4 runs (208 atoms): 26 to 32 s each on 4 vCPUs (AMD EPYC).", "PBEsol test for moments, in VASP, 3 runs (208 atoms): 4,225 to 7,069 s each on 32 vCPUs (AMD EPYC).", "PBEsol relaxation, in VASP, 4 runs (208 atoms): 1,807 to 3,756 s each on 32 vCPUs (AMD EPYC, Intel Xeon).", "r²SCAN single point with optical matrix elements, in VASP, 6 runs (208 atoms): 3,081 to 10,748 s each on 32 vCPUs (AMD EPYC, Intel Xeon).", "PBEsol single point with optical matrix elements, in VASP, 6 runs (208 atoms): 2,370 to 6,348 s each on 32 vCPUs (AMD EPYC, Intel Xeon).", "LDA single point with optical matrix elements, in VASP, 6 runs (208 atoms): 1,721 to 7,496 s each on 32 vCPUs (AMD EPYC, Intel Xeon)."]}